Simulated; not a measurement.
{"formula": "CaEuPd4Tl2", "space_group": "P-6m2", "property": "plasma frequency and Fermi velocity", "method": {"name": "r²SCAN", "program": "The DFT code and BoltzTraP2 26.3.1", "known_error": "In our tests on 28 metals, its plasma frequencies missed the measured ones by 13% in the median and were mostly too high, most of all in the magnets Fe and FeSn, at 1.7 and 2.6 times the measured."}, "notes": ["BoltzTraP2 interpolated the bands from 640 irreducible k-points. The sums over the Fermi surface are at 300 K, without spin–orbit coupling. The plasma frequency is Drude's, unscreened. All electrons are taken to have one mean free path λ, which isn't calculated. Correlations that make electrons heavier are left out.", "These are the figures of the magnetic order that is given, and can change much with that order.", "The remaining notes are on the crystal's structure and ground state.", "r²SCAN puts Eu's filled 4f levels too high, which narrows the gap of a compound of divalent Eu or closes it, and its volume can be 5% too small. It also binds trivalent Eu too weakly, by about 0.6 eV for each Eu atom beyond its usual error, in our test against measurement.", "r²SCAN can choose the wrong magnetic order in a metal."], "caution": "The crystal's structure or ground state is in some doubt; see the notes after the results.", "values": {"plasma_frequency_eV": 4.43, "rms_fermi_velocity_1e5_m_per_s": 5.61, "resistivity_times_mean_free_path_1e-16_ohm_m2": 15.3, "lowest_plasma_frequency_eV": 3.02, "highest_plasma_frequency_eV": 4.99, "resistivity_times_mean_free_path_along_best_axis_1e-16_ohm_m2": 12.1, "resistivity_times_mean_free_path_along_worst_axis_1e-16_ohm_m2": 33.2, "spin_polarisation_of_current_percent": -23}, "structure": {"cell": {"a": 4.682, "c": 9.033}, "sites": [["Ca", "1a", 0, 0, 0], ["Eu", "1d", "1/3", "2/3", 0.5], ["Pd", "2g", 0, 0, 0.33], ["Pd", "2h", "1/3", "2/3", 0.1626], ["Tl", "2i", "2/3", "1/3", 0.2448]], "relaxed_in": "r²SCAN", "starting_structure": "a calculated one from the Open Quantum Materials Database"}, "ground_state": {"method": "r²SCAN", "program": "dft", "energy_above_hull_meV_per_atom": 12, "magnetic_order": "ferromagnetic", "kind_of_order_is_decided_in_this_method": false}, "notes_on_the_results": {"notes": ["The plasma frequency is 4.99 eV in the ab plane and 3.02 along c, with a root mean square of 4.43.", "The resistivity times λ is 12.1 × 10⁻¹⁶ Ω m² in the ab plane and 33.2 along c, with a harmonic mean of 15.3.", "The mean plasma frequency is 2.75 eV for the majority spin and 3.47 eV for the minority spin, which add in squares. In these sums the two spins have 0.32 and 0.19 states per eV and atom, with root-mean-square velocities of 4.41 and 7.19 × 10⁵ m/s. With one relaxation time, the current's spin polarisation is 23%, in favour of the minority spin.", "The remaining notes are on the crystal's structure and ground state.", "The magnetic order is undecided, since the lowest states are too close to rank with confidence.", "Spin–orbit coupling takes the ground state's density of states at the Fermi level from 0.54 to 0.68 per eV per atom."]}, "run_times": {"this_property": ["r²SCAN single point with band energies, 8 runs (8 atoms, 726 k-points, spin-polarised): from 12 s (bands at 42 k-points) to 32 s (bands at 320 k-points) on 16 vCPUs (AMD EPYC), summing to 3.1 min.", "BoltzTraP2, band interpolation and Boltzmann transport, 4 runs (8 atoms, 17 bands): from 16 s (264 irreducible k-points) to 22 s (640 irreducible k-points) on 4 vCPUs (AMD EPYC), summing to 80 s.", "Together these used 55 vCPU-minutes."]}}